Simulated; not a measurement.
{"formula": "Eu2ZnN2", "space_group": "I4/mmm", "property": "magnetic ground state among collinear orders", "method": {"name": "r²SCAN", "program": "dft", "known_error": "On compounds whose moments are Eu's in our tests, it told rightly whether a magnet has a net moment or is an antiferromagnet in 40 of 65, gave a net moment to 25 of the 51 antiferromagnets, and gave moments to all 6 that have no magnetic order. Its competing phases and elements may have used any of our builds. Put on one zero, their energies agreed within 0.13 meV per atom in nine of ten, but about one magnetic run in fifty ended in another state."}, "notes": ["The moments are spins alone, and a site's is that within a sphere whose radius is about 0.4 of its atom's shortest bond.", "The polarisation is averaged over about 0.1 eV.", "Eu's filled 4f levels lie too high, and can add states of one spin at the Fermi level, so the polarisation may be far too large.", "r²SCAN puts Eu's filled 4f levels too high, which narrows the gap of a compound of divalent Eu or closes it, and its volume can be 5% too small.", "r²SCAN can choose the wrong magnetic order in a metal."], "caution": "Some of these results are doubtful; see the notes after them.", "values": {"magnetic_order": "ferromagnetic", "kind_of_order_is_decided_in_this_method": true, "net_moment_μB_per_formula_unit": 13.93, "magnetisation_T": 1.93, "site_moments_μB": {"Eu": 6.45, "N": -0.1}, "spin_polarisation_at_fermi_level_percent": 92, "list_of_orders": [{"order": "parallel spins", "energy_meV_per_magnetic_atom": 0}, {"order": "spins opposed in half of the Eu–Eu pairs at 3.52 Å, none at 3.82 Å and none at 5.21 Å", "energy_meV_per_magnetic_atom": 33}, {"order": "spins opposed in 1/4 of the Eu–Eu pairs at 3.52 Å, none at 3.82 Å and half at 5.21 Å", "energy_meV_per_magnetic_atom": 34}, {"order": "spins opposed in none of the Eu–Eu pairs at 3.52 Å, all at 3.82 Å and none at 5.21 Å", "energy_meV_per_magnetic_atom": 48}, {"order": "spins opposed in half of the Eu–Eu pairs at 3.52 Å, none at 3.82 Å and all at 5.21 Å", "energy_meV_per_magnetic_atom": 59}]}, "structure": {"cell": {"a": 3.684, "c": 12.385}, "sites": [["Eu", "4e", 0, 0, 0.3458], ["Zn", "2a", 0, 0, 0], ["N", "4e", 0, 0, 0.1521]], "relaxed_in": "r²SCAN", "starting_structure": "a calculated one, made by putting other elements into a structure from the Materials Project or the Crystallography Open Database and relaxing it with the learned potential PET-OMat"}, "ground_state": {"method": "r²SCAN", "program": "dft", "energy_above_hull_meV_per_atom": 0}, "notes_on_the_results": {"notes": ["By their coarse meshes of k-points, the list's energies can be several meV off.", "The pairs that N bridges at over 140° are Eu–N–Eu at 5.21 Å (179°).", "This is the lowest state found from 13 collinear starts. The list's distances and energies, per Eu, are from rougher runs with fewer k-points, on the structure relaxed from parallel spins. With the two compared states relaxed and with the full k-points, the best other state lies 33 meV per Eu higher. The list leaves out further states, from +59 up."]}}